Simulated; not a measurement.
{"formula": "Y3Ir2PdSn3", "space_group": "P-62m", "property": "surface energy and work function", "of": {"face": "(0 0 0 1)", "terminations": ["Y3Pd, with Ir2Sn3 at 1.92 Å beneath it as cut", "Ir2Sn3, with Y3Pd at 1.92 Å beneath it as cut"]}, "method": {"name": "r²SCAN on a slab", "program": "dft", "known_error": "In our r²SCAN tests, work functions were 0.2 eV too low on average and up to 0.7 (37 faces of 16 crystals), and five elements' mean surface energies within 21% of measurement; compounds' are untested."}, "notes": ["The surface stress is rough: in our test on one face of a metal, it went from 0.8 to 1.9 N/m with the mesh and the thickness.", "The cut breaks 18.1 Y–Sn (3.13 to 3.32 Å), 12.1 Y–Ir (3.00 Å) and 6.0 Pd–Sn (2.79 Å) bonds per nm², for the two new faces together.", "The slab's two sides differ, so its energy and stress are their means, and any pair of numbers is in the order of the terminations.", "The slab is bare and stoichiometric. A learned potential (PET-OMat) chose its cut and starting positions, from which r²SCAN relaxed it, with its middle held. A reconstruction may have been missed, and no other thickness was tried.", "The values leave out spin–orbit coupling."], "values": {"mean_surface_energy_J_per_m2": 1.47, "work_function_eV": [2.94, 4.58], "mean_tensile_surface_stress_averaged_over_directions_N_per_m": 0.6, "outer_atoms_move_out_from_slab_middle_A": [{"Y": -0.15, "Pd": -0.13}, {"Ir": -0.23, "Sn": 0.1}]}, "structure": {"cell": {"a": 7.567, "c": 3.848}, "sites": [["Y", "3f", 0.4062, 0, 0], ["Ir", "2d", "1/3", "2/3", 0.5], ["Pd", "1a", 0, 0, 0], ["Sn", "3g", 0.733, 0, 0.5]], "relaxed_in": "r²SCAN", "starting_structure": "a calculated one from the Open Quantum Materials Database", "slab": {"atoms": 27, "thickness_A": 11.5, "surface_cell": {"a": 7.57, "b": 7.57, "gamma": 120.0}}}, "ground_state": {"method": "r²SCAN", "program": "dft", "energy_above_hull_meV_per_atom": 21, "magnetic_order": "none"}, "run_times": {"this_property": ["The learned potential PET-OMat, first guess at the structure, which DFT may not use (9 atoms): 11 s on 4 vCPUs (AMD EPYC).", "The learned potential PET-OMat, screening and relaxations of candidate slabs, 3 runs (at most 112 atoms): from 19 s (1 face) to 3.7 min (11 faces) on 16 vCPUs, summing to 4.8 min.", "r²SCAN relaxation in a fixed cell, 4 runs (cell with vacuum): from 32 s (18 atoms, 50 k-points, 5 steps) to 1.8 min (36 atoms, 30 k-points, 6 steps) on 16 vCPUs (Intel Xeon), summing to 4.6 min.", "r²SCAN single point, 5 runs: from 22 s (18 atoms, 120 k-points, cell with vacuum) to 3.6 min (18 atoms, 600 k-points) on 16 vCPUs, summing to 6.9 min.", "r²SCAN single point, 3 runs (9 atoms): from 36 s (1,088 k-points) to 2.5 min (1,225 k-points) on 4 vCPUs (Intel Xeon), summing to 5.4 min.", "Together these used 4.7 vCPU-hours.", "These runs were for 4 cuts of its faces together."]}}